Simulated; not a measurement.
{"formula": "Y2Mo4O15", "space_group": "P2_1/c", "property": "relaxed structure and ground state", "method": {"name": "SCAN", "program": "VASP 6.6.1", "in_general": "The crystal is relaxed with density functional theory in VASP, a plane-wave PAW code, using SCAN, a meta-GGA functional, with spin. DFT starts from a learned potential's guess (PET-MAD or PET-OMat) where that lies near the starting structure, and from the starting structure too where the guess goes far. A few collinear magnetic orders are tried wherever a moment survives, and the relaxation keeps the starting symmetry unless such an order lowers it. All this is at 0 K, for perfectly ordered crystals, without zero-point energy, spin–orbit coupling, a Hubbard U or long-range dispersion forces. VASP gives the energies, forces and stresses, and our own optimiser moves the atoms and the cell, with the stress corrected for the finite cutoff."}, "values": {"volume_Å3_per_atom": 15.78, "density_g_per_cm3": 4.02, "formation_energy_eV_per_atom": -2.622, "band_gap_eV": 3.75, "least_direct_gap_eV": 3.8, "magnetic_order": "none"}, "structure": {"cell": {"a": 6.788, "b": 9.586, "c": 10.56, "beta": 105.26}, "sites": [["Y", "4e", 0.2893, 0.0233, 0.7249], ["Mo", "4e", 0.1198, 0.0957, 0.1555], ["Mo", "4e", 0.4184, 0.7431, 0.9894], ["O", "2a", 0, 0, 0], ["O", "4e", 0.0534, 0.0287, 0.2924], ["O", "4e", 0.1117, 0.223, 0.6468], ["O", "4e", 0.2543, 0.6351, 0.384], ["O", "4e", 0.28, 0.6544, 0.0835], ["O", "4e", 0.3774, 0.0554, 0.1806], ["O", "4e", 0.3791, 0.1686, 0.9016], ["O", "4e", 0.4807, 0.1247, 0.6032]], "relaxed_in": "SCAN", "starting_structure": "a measured one from the Crystallography Open Database", "before_relaxation": {"space_group": "P2_1/c", "cell": {"a": 6.819, "b": 9.591, "c": 10.53, "beta": 105.59}, "sites": [["Y", "4e", 0.2874, 0.023, 0.7232], ["Mo", "4e", 0.1211, 0.0951, 0.1561], ["Mo", "4e", 0.4183, 0.7432, 0.9887], ["O", "2a", 0, 0, 0], ["O", "4e", 0.0547, 0.028, 0.2933], ["O", "4e", 0.1112, 0.2242, 0.6464], ["O", "4e", 0.2545, 0.6345, 0.3824], ["O", "4e", 0.2776, 0.6528, 0.0796], ["O", "4e", 0.3781, 0.0569, 0.1832], ["O", "4e", 0.3824, 0.1682, 0.8995], ["O", "4e", 0.4782, 0.127, 0.6028]]}}, "measured": ["Measured at an unlisted temperature: a = 6.819 Å, b = 9.591 Å, c = 10.530 Å and β = 105.59° (Laufer et al., New Journal of Chemistry, 2013; COD 7054112). The relaxed volume is 0.1% smaller. In the measured cell, the relaxed fractional coordinates put every atom within 0.05 Å of its measured place."], "notes_on_the_results": {"notes": ["Relaxed Y₂Mo₄O₁₅: space group P2_1/c, 42 atoms in the primitive cell, 15.78 Å³ per atom, 4.02 g/cm³", "Neighbours: Y has 7 O at 2.25 to 2.34 Å. Mo1 has 5 O (4 at 1.74 to 1.87 and 1 at 2.49 Å) [MoO₄ tetrahedron, angles 102 to 116°]. Mo2 has 4 O (1 at 1.75, 2 at 1.76 and 1 at 1.79 Å) [MoO₄ tetrahedron]. O1 has 2 Mo at 1.87 Å (180° apart). O2, O3, O5, O6, O7 and O8 have 1 Mo at 1.74 to 1.76 Å and 1 Y at 2.25 to 2.34 Å. O4 has 2 Mo at 1.79 and 2.49 Å and 1 Y at 2.32 Å. The shortest Y–Mo distance is 3.53 Å and Mo–Mo 3.74 Å.", "Formation energy: −2.622 eV per atom, from hcp Y (space group P6_3/mmc, ferromagnetic in SCAN, unlike the real metal), bcc Mo (space group Im-3m) and O₂ molecules.", "Magnetism: no moments survive from a start with parallel spins.", "Band gap (SCAN): 3.75 eV, indirect, from the zone-boundary point k = (0.5, 0, 0) to Γ. The least direct gap is 3.80 eV, at the zone-boundary point k = (0.5, 0, 0). Here k is in the reciprocal axes of the conventional cell."]}, "run_times": {"this_calculation": ["The learned potential PET-MAD, first guess at the structure, which DFT may not use (42 atoms): 17 s on 4 vCPUs (AMD EPYC).", "VASP, SCAN single point, 2 runs (42 atoms): 12 min (12 k-points, spin-polarised, light settings) and 14 min (36 k-points) on 16 vCPUs (AMD EPYC).", "The learned potential PET-OMat, finite-difference Hessian to precondition DFT's relaxation (42 atoms): 16 s on 4 vCPUs (Intel Xeon).", "VASP, SCAN relaxation (42 atoms, 12 k-points, 9 steps): 51 min on 16 vCPUs (AMD EPYC).", "VASP, SCAN single point with band energies (42 atoms, 20 k-points, bands at 56 k-points): 64 min on 16 vCPUs (Intel Xeon).", "Together these used 38 vCPU-hours."]}}